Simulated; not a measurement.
{"formula": "Mg2CoIr5B2", "space_group": "P4/mbm", "property": "dilute substitutional solute", "of": {"solute": "Mo"}, "method": {"name": "r²SCAN supercell, relaxed in a fixed cell and corrected for its strain", "program": "dft", "known_error": "In pure non-magnetic metals, plain r²SCAN missed 22 measured heats of solution by 0.13 eV on average and up to 0.5, 32 changes of volume by 0.6 Å³ and up to 3.8, with transition metals' the worst, and 18 bindings with a vacancy by 0.07 eV and up to 0.2, and all three heats at saturation were 0.3 to 0.7 eV too high; no compound was checked; no magnet was checked in this functional."}, "notes": ["An element's sites are numbered in the order in which the structure lists them.", "The values leave out spin–orbit coupling.", "The remaining notes are on the crystal's structure and ground state.", "r²SCAN can give a metal moments that are too large, or that the real one lacks, and can choose the wrong order."], "structure": {"cell": {"a": 9.376, "c": 2.908}, "sites": [["Mg", "4g", 0.1764, 0.6764, 0], ["Co", "2a", 0, 0, 0], ["Ir", "2c", 0, 0.5, 0.5], ["Ir", "8j", 0.0713, 0.2144, 0.5], ["B", "4g", 0.3735, 0.8735, 0]], "relaxed_in": "r²SCAN", "starting_structure": "a calculated one from the Materials Project"}, "values": {"replaces": "Co", "heat_of_solution_from_its_element_eV": -0.62, "chemical_potential_of_the_replaced_atom_for_that_heat_from_its_element_eV": -0.34, "heat_of_solution_at_saturation_eV": 0.4, "change_of_volume_Å3_per_solute_atom": 4.5}, "ground_state": {"method": "r²SCAN", "program": "dft", "energy_above_hull_meV_per_atom": 0, "magnetic_order": "antiferromagnetic"}, "notes_on_the_results": {"notes": ["One atom of Mo took the place of one of Co or Mg or Ir or B in an antiferromagnetic supercell of 80 atoms that repeats every 11.0 Å, and the atoms were relaxed in the fixed cell. Each of five unlike sites was calculated.", "Its heat of solution on Co is −0.62 eV, counted from bcc Mo (space group Im-3m), so dissolving it gives off heat. That is for the growth of the host that favours the solute most, with a chemical potential, counted from the element at 0 K, of −0.34 eV for Co, in equilibrium with elemental Ir and solid Mg₆Ir₁₁B₆ (structure by analogy). The heat would be −0.52 eV on Mg, 0.89 eV on Ir2, 1.45 eV on Ir1 and 3.85 eV on B, in the growth that favours each. So those differences needn't be site preferences. The Mo prefers the site of Co to that of Mg by 0.27 eV where the host is grown poorest in Co, the site of Mg to that of Co by 0.25 eV where it is poorest in Mg, the site of Co to that of Mg by 0.36 eV where it is poorest in Ir, and the site of Co to that of Mg by 0.55 eV where it is poorest in B. At saturation the heat on Co is 0.40 eV, with chemical potentials, counted from the elements at 0 K, of −0.67 eV for Mo and 0.00 eV for Co, in equilibrium with elemental Co, solid Mg₆Ir₁₁B₆ (structure by analogy) and solid MoIr₃ from the Materials Project. That heat depends on how stable solid Mg₆Ir₁₁B₆ really is, for which only a predicted structure was used. The higher the heat at saturation, the less dissolves.", "With the Mo on Co, relaxing moves the nearest atoms: 8 Ir by 0.03 Å outwards; 2 Co by 0.09 Å inwards. The Mo stays on the site, and as nearest neighbours has 8 Ir at 2.60 Å and 2 Co at 2.82 Å. By the cell's stress and the host's bulk modulus, each atom of Mo would swell the crystal by 4.5 Å³, or 36% of a mean atom's volume. For the fixed cell's strain, 0.01 eV has been taken off its energy there. The Mo itself has next to no moment. The cell has a net moment of 2.04 μB.", "On Mg the Mo would change the volume by +0.3 Å³, has a moment of 0.78 μB, and has 3 B at 2.65 to 2.90 Å, 10 Ir at 2.73 to 2.85 Å and 2 Mg at 2.94 Å. On Ir2 it would change the volume by +2.3 Å³, has next to no moment, and has 2 B at 2.34 Å, 2 Co at 2.49 Å and 1 Ir at 2.72 Å. On Ir1 it would change the volume by +3.4 Å³, has a moment of 0.87 μB, and has 4 B at 2.27 Å and 4 Ir at 2.71 Å. On B it would change the volume by +19.1 Å³, has next to no moment, and has 6 Ir at 2.37 to 2.47 Å and 1 Mg at 2.64 Å.", "No site between the atoms was calculated. Each cell was relaxed again after the Mo had been pushed 0.3 Å off its place, so that no symmetry could hold it. That gained no more than 0.02 eV. A lower form may still have been missed. Zero-point motion and the entropy of vibrations are left out."]}, "run_times": {"this_property": ["Choice of a supercell: 1 s on 16 vCPUs (AMD EPYC).", "r²SCAN single point (40 atoms, 288 k-points, spin-polarised): 81 s on 16 vCPUs (AMD EPYC).", "r²SCAN single point, 17 runs (spin-polarised): from 46 s (80 atoms, 3×3×3 k-mesh) to 16 min (80 atoms, 144 k-points) on 16 vCPUs (AMD EPYC), summing to 67 min.", "r²SCAN relaxation in a fixed cell, 15 runs (80 atoms, 3×3×3 k-mesh, spin-polarised): from 68 s (4 steps) to 19 min (12 steps) on 16 vCPUs (AMD EPYC), summing to 86 min.", "Together these used 41 vCPU-hours.", "Its runs, timed or not, include those on the perfect crystal, but not any shared ones behind its elements' energies and its competing phases."]}}